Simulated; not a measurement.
{"formula": "Ca2FeO4", "space_group": "Cmce", "property": "Bader charges", "method": {"name": "r²SCAN+U (U = 2.5 eV on Fe), with Bader's analysis of the density", "program": "our DFT code", "known_error": "In our tests on over 100 crystals, our DFT code's and VASP's mean charges of an element differed by 0.01 e in the median, and by about 0.3 e at most, in perchlorates, where our DFT code's match a calculation with all the electrons."}, "notes": ["Sites are numbered by element in the order of the structure's list, and are given only where an element's atoms differ by 0.05 e or more.", "A Bader charge is not an oxidation state: in a salt it's usually smaller, and in an alloy it also counts how the atoms share the space.", "Our own script averages the atoms' charges, and gives any maximum of the density on a bond between two like atoms of a non-metal or metalloid to those atoms.", "Electrons between the atoms, as in an electride, count as an atom's unless the density has a maximum there.", "The remaining notes are on the crystal's structure and ground state.", "r²SCAN+U can choose the wrong magnetic order, or give one to a crystal that really has none."], "caution": "The crystal's structure or ground state is in some doubt; see the notes after the results.", "values": {"mean_charges_e": {"Ca": 1.59, "Fe": 1.96, "O": -1.28}, "charges_of_unlike_sites_e": {"O1": -1.25, "O2": -1.32}, "mean_basin_volumes_Å3": {"Ca": 11.7, "Fe": 6.5, "O": 13.4}}, "structure": {"cell": {"a": 5.306, "b": 11.613, "c": 5.419}, "sites": [["Ca", "8f", 0, 0.1435, 0.4843], ["Fe", "4a", 0, 0, 0], ["O", "8e", 0.25, 0.4845, 0.25], ["O", "8f", 0, 0.1639, 0.0462]], "relaxed_in": "r²SCAN+U (U = 2.5 eV on Fe)", "starting_structure": "a calculated one, made by putting other elements into a structure from the Materials Project or the Crystallography Open Database and relaxing it with the learned potential PET-OMat"}, "ground_state": {"method": "r²SCAN+U", "program": "our DFT code", "energy_above_hull_meV_per_atom": 1, "magnetic_order": "antiferromagnetic", "kind_of_order_is_decided_in_this_method": false}, "notes_on_the_results": {"notes": ["The remaining notes are on the crystal's structure and ground state.", "The magnetic order is undecided, since the lowest states are too close to rank with confidence.", "The crystal comes out as a metal with its U, which suits insulators: a U favours moments, and an order of charges or orbitals that would open a gap can be missed."]}, "run_times": {"this_property": ["Our DFT code, r²SCAN+U single point with Bader charges (28 atoms, 144 k-points, spin-polarised): 35 s on 16 vCPUs (AMD EPYC)."]}}